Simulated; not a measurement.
{"formula": "BaBi2SnS6", "space_group": "R3", "property": "refractive index and optical absorption", "method": {"name": "r²SCAN+rVV10 by independent particles, moved to HSE06's gap, without excitons, local fields, phonons or spin–orbit coupling", "program": "dft", "known_error": "In our tests on 54 crystals with direct gaps over 1.2 eV, it missed the refractive index measured below the gap by 3% on average, while Abbe numbers were about a quarter too high, and absorption near the edge was often only half the measured."}, "notes": ["If p, d or f levels of Bi form a band edge, spin–orbit coupling mixes them, which can brighten a weak or forbidden transition, though not one that parity forbids.", "The onsets share the error of HSE06's gap. In our tests on 56 compounds of Tl, Pb or Bi, HSE06 without spin–orbit coupling missed the measured gap by 0.5 eV on average, and was usually too wide.", "Coordinates of k are in the reciprocal axes of the conventional cell.", "The remaining notes are on the crystal's structure and ground state.", "Without spin–orbit coupling, the gap in r²SCAN+rVV10 of a compound of Pb, Bi or Po can be far wider than the real one, as it is in PbTe and Bi₂Te₃.", "With spin–orbit coupling a gap in r²SCAN+rVV10 is usually too narrow, so it needn't be nearer the real one than the gap without."], "caution": "Some of these results are doubtful; see the notes after them.", "values": {"refractive_index_at_long_wavelengths": 3.01, "electronic_permittivity": 9.05, "refractive_index_at_589_nm": 3.85, "refractive_index_at_589_nm_by_polarisation": {"across c": 3.92, "along c": 3.73}, "birefringence_at_long_wavelengths": 0.023, "birefringence_at_589_nm": 0.184, "abbe_number": null, "onset_of_direct_absorption_at_1_per_μm_eV": 1.95, "onset_above_band_gap_eV": 0.5, "onset_of_direct_absorption_at_10_per_μm_eV": 2.11, "direct_absorption_at_589_nm_per_μm": 10, "efficiency_of_an_ideal_solar_cell_0.5_μm_thick_by_direct_absorption_percent": 16.3}, "structure": {"cell": {"a": 7.082, "c": 18.831}, "sites": [["Ba", "3a", 0, 0, 0], ["Bi", "3a", 0, 0, 0.2113], ["Bi", "3a", 0, 0, 0.7272], ["Sn", "3a", 0, 0, 0.5274], ["S", "9b", 0.0311, 0.3449, 0.1231], ["S", "9b", 0.0894, 0.7219, 0.2843]], "relaxed_in": "r²SCAN+rVV10", "starting_structure": "a calculated one from the Alexandria database"}, "ground_state": {"method": "r²SCAN+rVV10", "program": "dft", "energy_above_hull_meV_per_atom": 112, "magnetic_order": "none"}, "notes_on_the_results": {"notes": ["Every transition is moved up by 0.41 eV, which makes the least direct gap 1.94 eV, as in HSE06. The band gap in HSE06 is 1.44 eV, and without phonons nothing is absorbed between the two.", "The transition across r²SCAN+rVV10's least direct gap, at a point near k = (0.58, −0.42, 0.83), is weak: its Kane energy 2|p|²/m is 0.32 eV, as a mean over polarisations (0.43 across c and 0.11 along c). The first transition at that point whose mean Kane energy is 1 eV or more lies 1.17 eV higher.", "The polarisations' onsets lie close together: their spread, from where one reaches 1 per μm to where all do, is 0.02 eV.", "Up to 9 eV, the mean ε₂, smoothed by 0.1 eV, has peaks of 4.9 at 2.5 eV and 13 at 3.5 eV.", "Light of 589 nm lies above the direct gap, so the index there is the real part of a complex one, which we haven't tested and which can change fast with the wavelength. The mean index doesn't rise from 656 nm to 486, where it is 3.60 and 3.37, so it has no Abbe number.", "Sunlight (AM1.5G) offers 31.1 mA/cm² above the band gap of 1.44 eV, of which a film 500 nm thick on a mirror, with no reflection at its front, absorbs 15.7 by direct transitions. With only the radiative loss of a perfect absorber with that gap, a film's efficiency would be 16.3%. With so indirect a gap a real film also absorbs with a phonon's help, as silicon does, and could be far more efficient.", "Spin–orbit coupling, which is left out, narrows the least direct gap by 0.67 eV, and may move the onsets by as much. A solar cell's efficiency could be far from this one."]}, "run_times": {"this_property": ["HSE06 single point with band energies (10 atoms, 4×4×4 k-mesh, bands at 3 k-points): 32 s on 16 vCPUs (AMD EPYC).", "r²SCAN+rVV10 single point with independent-particle optics (10 atoms, 4×4×4 k-mesh, 100 bands, k·p interpolation between the k-points): 52 s on 4 vCPUs (AMD EPYC).", "r²SCAN+rVV10 single point with independent-particle optics (10 atoms, 4×4×4 k-mesh, 1 k-point for the optics, 24 empty bands): 51 s on 4 vCPUs (AMD EPYC).", "Together these used 15 vCPU-minutes."]}}